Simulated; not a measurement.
{"title": "On amorphous SiO₂ with 1.4 free OH per nm², Hacnac hands one acnac to one Si atom, while the rest of it bonds to an O atom", "sort": "barrier of a ligand's transfer to an oxide", "process": "A model of a step in thermal atomic layer etching. Materials and reagents are varied systematically, so this pair needn't be a known or workable etch.", "equation": "O* + Hacnac → O–H* + acnac*", "notation": "A star marks what is bound to the surface. Each gas is the one written molecule, though some would condense or form dimers, as those of Al and Ga do strongly. acnac is 4-iminopent-2-en-2-olate.", "surface": "amorphous SiO₂ with 1.4 free OH per nm². The reacting atom is one of the top Si atoms, chosen for its low coordination. It starts with 4 O as neighbours. Only paths that hand the ligand to that atom were searched.", "series": [{"series": "On oxides, Hacnac hands one acnac to a metal atom, while the rest of it bonds to an O atom", "what_changes": "the surface", "here": "amorphous SiO₂ with 1.4 free OH per nm²"}, {"series": "On amorphous SiO₂ with 1.4 free OH per nm², HL hands one L to one Si atom, while the rest of it bonds to an O atom", "what_changes": "the ligand L", "here": "acnac"}], "method": {"slab": "The slab was cut from a glass that the learned potential PET-MAD-S 1.6 quenched from the melt, and that r²SCAN+rVV10 relaxed to zero stress. Its lower part is held, and the cut bonds there are capped with H or OH. That potential chose which silanols to condense, and annealed the top, and r²SCAN+rVV10 then chose among several forms. For this record DFT relaxed all but the 34 held atoms of the slab's 95 (Si₂₉H₈O₅₈), in a periodic cell of 12.05 by 12.04 Å at 91° (1.45 nm²) that is 27.5 Å high.", "dft": "Plane-wave PAW DFT, with a cutoff of 540 eV (around which the plane waves fade out), the Γ point alone, Gaussian smearing of 0.02 eV and a dipole correction. Each gas is one molecule in a box, at the same cutoff. Structures were converged on r²SCAN+rVV10's own forces, to 0.03 eV/Å unless a doubt says otherwise, by our optimiser, in which a learned potential only chooses the next point. Each energy is then a single point with a search for lower electronic states, magnetic ones included. The values in HSE06-D3(BJ), rev-vdW-DF2, RPBE and ωB97M-V are such single points on r²SCAN+rVV10's structures, and not those methods' own minima or saddles. RPBE has no dispersion term, so can put a state that dispersion binds, as it does a large adsorbed molecule, far too high.", "search": "Paths were searched with the potential PET-MAD (PET-MAD-S 1.6, learned from r²SCAN without spin), with D3(BJ) added. From 8 choices of reacting atoms it relaxed 224 poses with the bonds half made, tried to climb from 32 of them to saddles, and drove the bonds from 20 other starts, and found 31 paths, repeats included. The choices were of these sorts: H goes to a terminal O of the same Si atom; H goes to a bridging O of the same Si atom. 4 of the lowest paths were then tried in DFT. The record gives one that runs downhill from the gas if there is one, and otherwise the lowest, preferring those without side reactions. Each saddle has a negative curvature in DFT, and was followed down on both sides. A lower path, or another reaction altogether, may exist. Any barrier between the gas and the path's start wasn't searched for in DFT.", "zero_point_terms": "They are harmonic, from the vibrations of 13 atoms at and around the reacting bonds, with all the others held. None is given for a value whose free molecule isn't wholly among those atoms.", "warnings": "The optimiser's points go through the program's interface for dynamics, which can warn of a trajectory's energy whenever the search jumps to an unrelated structure. A real change of electronic state at a given structure shows against its single point, and is then listed as a doubt."}, "known_errors": ["This sort of step hasn't been checked against measurements on surfaces.", "A search with twice the effort and another seed led DFT to a highest saddle or a product over 0.1 eV lower in 8 of 28 repeated cases (by up to 1.19 eV), and to another sort of outcome in 3. On bare oxides alone, it found a lower one in 4 of 7. A finer k-mesh changed 14 cases' energies by 0.003 eV on average (0.4% of their mean size), and by at most 0.01.", "Molecules and crystals passed our check of the changes between like cases, against measured or tabulated enthalpies, which include the vibrations that these energies lack. r²SCAN+rVV10's mean errors, with their shares of the enthalpies' mean size, were 0.17 eV (5%) for 19 sublimations of halides, 0.10 eV (9%) for 13 gaseous dimers and adducts, 0.31 eV (33%) for 9 gas reactions that each exchange two to four F for Cl (half of it from InF₃ alone) and 0.33 eV (35%) for 4 reactions that form gaseous acetylacetonates. In the first two groups its values mostly lie above the enthalpies. On r²SCAN+rVV10's structures the four shares were 4, 8, 50 and 52% in HSE06-D3(BJ); 11, 10, 39 and 46% in rev-vdW-DF2; 43, 42, 41 and 53% in RPBE; 4, 5, 35 and 24% in ωB97M-V.", "Energies are electronic ones, extrapolated to no smearing, with no zero-point, thermal or entropy terms and no spin–orbit coupling. They hold for this slab and coverage, and the slab's size wasn't varied for this case."], "doubts": ["This is one patch of 1.5 nm² of one glass, whose sites differ from each other and from other patches'. It has strained small rings, and hollows about 5 Å deep. Its two silanols are a vicinal pair, with no hydrogen bond. One top Si is strongly flattened, and may be unusually reactive.", "The reacting Si is in a strained three-membered ring, so it's probably more reactive than most of a silica surface.", "Some of these results are doubtful; see the notes after them."], "reacting_bonds": {"site_and_mechanism": "H goes to a bridging O of the same Si atom", "bonds_to_form": ["O97–Si79", "H96–O80"], "bonds_to_break": ["H96–N103"], "bonds_free_to_break_or_stay": ["O80–Si79"]}, "outcome": "Two saddles were found on the path.", "values": [{"quantity": "barrier", "definition": "The energy of saddle 2 less that of the adsorbed complex. It's the path's largest rise from a minimum to a later saddle. The path itself starts 1.60 eV above the latter, and no barrier between those two was calculated.", "eV": {"r²SCAN+rVV10": 2.03, "HSE06-D3(BJ)": 2.08, "rev-vdW-DF2": 1.98, "RPBE": 1.87, "ωB97M-V": 2.11}, "agreement": "The slab's 4 methods with dispersion span 0.13 eV, or 6% of r²SCAN+rVV10's value.", "zero_point_term_to_add_eV": {"r²SCAN+rVV10": -0.03}}, {"quantity": "saddle's energy from the gas", "definition": "The energy of saddle 2 less that of the reactants apart. It's negative where the saddle lies below the gas's level.", "eV": {"r²SCAN+rVV10": -0.27, "HSE06-D3(BJ)": -0.19, "rev-vdW-DF2": -0.12, "RPBE": 0.98, "ωB97M-V": -0.23}, "agreement": "The slab's 4 methods with dispersion agree on the sign, and span 0.15 eV, or 56% of r²SCAN+rVV10's value. RPBE, without dispersion, has the opposite sign to r²SCAN+rVV10."}, {"quantity": "reverse barrier", "definition": "The energy of saddle 2 less that of the path's end. It's the largest such rise on the way back from the path's end.", "eV": {"r²SCAN+rVV10": 0.89, "HSE06-D3(BJ)": 1.01, "rev-vdW-DF2": 0.77, "RPBE": 0.71, "ωB97M-V": 0.97}, "agreement": "The slab's 4 methods with dispersion span 0.24 eV, or 27% of r²SCAN+rVV10's value.", "zero_point_term_to_add_eV": {"r²SCAN+rVV10": 0.01}}, {"quantity": "adsorption energy", "definition": "The energy of the adsorbed complex less that of the reactants apart. It's negative where the gas binds, before it reacts. Only places near the reacting sites were searched.", "eV": {"r²SCAN+rVV10": -2.31, "HSE06-D3(BJ)": -2.27, "rev-vdW-DF2": -2.11, "RPBE": -0.9, "ωB97M-V": -2.33}, "agreement": "The slab's 4 methods with dispersion agree on the sign, and span 0.22 eV, or 10% of r²SCAN+rVV10's value. RPBE, without dispersion, has the same sign as r²SCAN+rVV10."}, {"quantity": "reaction energy", "definition": "The energy of the path's end less that of the reactants apart. It's negative where the step releases energy. The product is the minimum in which this path ends, and may not be the lowest.", "eV": {"r²SCAN+rVV10": -1.16, "HSE06-D3(BJ)": -1.2, "rev-vdW-DF2": -0.89, "RPBE": 0.26, "ωB97M-V": -1.2}, "agreement": "The slab's 4 methods with dispersion agree on the sign, and span 0.31 eV, or 27% of r²SCAN+rVV10's value. RPBE, without dispersion, has the opposite sign to r²SCAN+rVV10."}, {"quantity": "reaction energy once the surface has settled", "definition": "The same equation's energy, with the surface after in the lowest form that a separate search found for the ligand on that atom. It was relaxed by DFT, at a cutoff of 570 eV throughout, and no path to it was calculated. This record's doubts don't cover that form. The surface's own O may have changed sites or bonds in it.", "eV": {"r²SCAN+rVV10": -2.8, "rev-vdW-DF2": -2.43, "RPBE": -0.95, "HSE06-D3(BJ)": -2.81, "ωB97M-V": -2.77}, "agreement": "The slab's 4 methods with dispersion agree on the sign, and span 0.38 eV, or 14% of r²SCAN+rVV10's value. RPBE, without dispersion, has the same sign as r²SCAN+rVV10."}], "notes": ["Where two minima follow each other on the path, the saddle between them wasn't located. They can differ in conformation or in bonding.", "No rate is given, since the barrier or the vibrations that were calculated don't support one."], "states": {"about": "All of these are r²SCAN+rVV10's, unless a key names another method. An atom's number is its place in the cell, and a bonded neighbour is any atom within about 1.3 times the sum of the covalent radii, which at a saddle can be a mere contact. Energies count from the surface before the step, with any arriving gas far away. An imaginary wavenumber is from DFT's curvature along a direction that the optimiser's model gave, so its size is a lower limit. Stiff vibrations are the harmonic ones above 1300 cm⁻¹, of the atoms around the reacting bonds alone. A slab's gap and edges are those of the whole thin slab at its k-points, surface states and underside included, so they aren't the material's own. Where a molecule has no bound empty level, its LUMO is a state of its box. The dipole is the whole cell's, and is positive where its positive end is on top.", "in_order": [{"state": "the surface before the step", "is": "a minimum", "lengths_Å": {"O80–Si79": 1.67}, "stiff_vibrations_per_cm": [3891], "bonded_neighbours_Å": {"Si79": "O94 1.62, O70 1.62, O68 1.65, O80 1.67", "O80": "Si75 1.67, Si79 1.67"}, "bader_charges_e": {"Si79": 3.34, "O80": -1.67}, "gap_eV": {"r²SCAN+rVV10": 5.78, "HSE06-D3(BJ)": 6.88}, "band_edges_from_the_vacuum_eV": {"r²SCAN+rVV10": {"highest_filled": -7.84, "lowest_empty": -2.07}, "HSE06-D3(BJ)": {"highest_filled": -8.77, "lowest_empty": -1.89}}, "dipole_e_Å": -0.31}, {"state": "the arriving gas", "is": "a molecule of C₅H₉NO", "lengths_Å": {"H96–N103": 1.02}, "stiff_vibrations_per_cm": [1363, 1412, 1581, 1624, 3352, 3684], "bonded_neighbours_Å": {"H96": "N103 1.02", "O97": "C98 1.24", "N103": "H111 1.00, H96 1.02, C101 1.34"}, "bader_charges_e": {"H96": 0.51, "O97": -1.21, "N103": -1.27}, "homo_lumo_gap_eV": {"r²SCAN+rVV10": 3.9, "HSE06-D3(BJ)": 4.72}}, {"state": "the adsorbed complex", "is": "a minimum off the path, the lowest that was found with the gas whole, which may lie at another site", "energy_eV": -2.31, "lengths_Å": {"H96–N103": 1.02, "O97–Si71": 1.71, "C98–Si71": 2.74}, "stiff_vibrations_per_cm": [1337, 1392, 1551, 1704, 3383, 3495, 3854], "bonded_neighbours_Å": {"Si71": "O65 1.71, O97 1.71, O78 1.71, O66 1.76, O90 1.78", "H96": "N103 1.02", "O97": "C98 1.31, Si71 1.71", "C98": "O97 1.31, C100 1.37, C99 1.49", "N103": "H111 1.02, H96 1.02, C101 1.31"}, "bader_charges_e": {"Si71": 3.35, "H96": 0.51, "O97": -1.4, "C98": 0.74, "N103": -1.27, "sum over the atoms from the gas": 0.04}, "gap_eV": {"r²SCAN+rVV10": 3.64, "HSE06-D3(BJ)": 4.55}, "dipole_e_Å": 0.5, "other_bonds_since_the_reactants": "Si71–O97 formed"}, {"state": "the path's start", "is": "a minimum", "energy_eV": -0.71, "lengths_Å": {"O97–Si79": 2.83, "H96–O80": 2.14, "H96–N103": 1.01, "O80–Si79": 1.68}, "other_bonds_since_the_reactants": "O50–Si71 formed"}, {"state": "saddle 1", "is": "a saddle", "energy_eV": -0.59, "lengths_Å": {"O97–Si79": 2.09, "H96–O80": 1.96, "H96–N103": 1.02, "O80–Si79": 1.71}, "angles_deg": {"O80–Si79–O97": 78, "N103–H96–O80": 156, "Si79–O80–H96": 94}, "imaginary_wavenumber_per_cm": 60, "stiff_vibrations_per_cm": [1346, 1425, 1549, 1656, 3420, 3579, 3866], "bonded_neighbours_Å": {"Si79": "O94 1.63, O70 1.66, O80 1.71, O68 1.71, O97 2.09", "O80": "Si75 1.64, Si79 1.71", "H96": "N103 1.02", "O97": "C98 1.27, Si79 2.09", "N103": "H111 1.01, H96 1.02, C101 1.32"}, "bader_charges_e": {"Si79": 3.34, "O80": -1.66, "H96": 0.5, "O97": -1.31, "N103": -1.28, "sum over the atoms from the gas": 0.03}, "gap_eV": {"r²SCAN+rVV10": 3.58, "HSE06-D3(BJ)": 4.39}, "dipole_e_Å": 0.05, "other_bonds_since_the_reactants": "O50–Si71 formed"}, {"state": "intermediate 1", "is": "a minimum", "energy_eV": -0.59, "lengths_Å": {"O97–Si79": 1.97, "H96–O80": 1.92, "H96–N103": 1.02, "O80–Si79": 1.72}, "other_bonds_since_the_reactants": "O50–Si71 formed"}, {"state": "intermediate 2", "is": "a minimum", "energy_eV": -0.62, "lengths_Å": {"O97–Si79": 1.84, "H96–O80": 3.19, "H96–N103": 1.01, "O80–Si79": 1.77}, "other_bonds_since_the_reactants": "O50–Si71 formed"}, {"state": "saddle 2", "is": "a saddle", "energy_eV": -0.27, "lengths_Å": {"O97–Si79": 1.72, "H96–O80": 1.68, "H96–N103": 1.05, "O80–Si79": 2.22}, "angles_deg": {"O80–Si79–O97": 73, "N103–H96–O80": 174, "Si79–O80–H96": 106}, "imaginary_wavenumber_per_cm": 136, "stiff_vibrations_per_cm": [1347, 1404, 1554, 1729, 2812, 3616, 3796], "bonded_neighbours_Å": {"Si79": "O94 1.63, O68 1.66, O70 1.67, O97 1.72, O80 2.22", "O80": "Si75 1.59, Si79 2.22", "H96": "N103 1.05", "O97": "C98 1.31, Si79 1.72", "N103": "H111 1.01, H96 1.05, C101 1.31"}, "bader_charges_e": {"Si79": 3.33, "O80": -1.59, "H96": 0.54, "O97": -1.39, "N103": -1.27, "sum over the atoms from the gas": 0.0}, "gap_eV": {"r²SCAN+rVV10": 3.4, "HSE06-D3(BJ)": 4.27}, "dipole_e_Å": 0.34}, {"state": "the path's end", "is": "a minimum", "energy_eV": -1.16, "lengths_Å": {"O97–Si79": 1.65, "H96–O80": 0.97, "H96–N103": 3.09, "O80–Si79": 3.97}, "stiff_vibrations_per_cm": [1346, 1384, 1640, 3469, 3702, 3834], "bonded_neighbours_Å": {"Si79": "O70 1.59, O94 1.62, O68 1.63, O97 1.65", "O80": "H96 0.97, Si75 1.61", "H96": "O80 0.97", "O97": "C98 1.37, Si79 1.65", "N103": "H111 1.02, C101 1.28"}, "bader_charges_e": {"Si79": 3.34, "O80": -1.47, "H96": 0.63, "O97": -1.44, "N103": -1.24, "sum over the atoms from the gas": -0.12}, "gap_eV": {"r²SCAN+rVV10": 4.17, "HSE06-D3(BJ)": 5.14}, "dipole_e_Å": -0.05}]}, "structures": {"about": "Positions in Å of the reacting groups and the atoms that hold them, with the vacuum along +z. The minima and saddles are r²SCAN+rVV10's. The slab is periodic in its plane, so two bonded atoms may be printed a cell apart.", "the path's start": "O68 11.73 6.03 13.36; O70 9.72 6.12 15.03; Si75 13.17 8.58 14.38; Si79 11.34 6.31 14.95; O80 12.03 7.80 15.29; O94 12.07 5.20 15.86; H96 10.50 8.51 16.60; O97 10.84 6.85 17.68; C98 9.85 6.83 18.45; C99 9.76 5.71 19.46; C100 8.79 7.78 18.41; C101 8.70 8.80 17.48; C102 7.46 9.64 17.38; N103 9.67 9.09 16.61; H104 9.55 4.78 18.93; H105 10.73 5.59 19.95; H106 8.99 5.88 20.21; H107 7.97 7.66 19.09; H108 6.83 9.51 18.26; H109 7.71 10.70 17.27; H110 6.90 9.34 16.49; H111 9.52 9.77 15.88", "saddle 1": "O68 11.72 6.16 13.45; O70 9.75 5.98 15.02; Si75 13.23 8.59 14.38; Si79 11.38 6.31 15.12; O80 12.17 7.81 15.36; O94 12.28 5.06 15.64; H96 10.64 8.62 16.28; O97 10.93 6.70 17.12; C98 9.91 6.60 17.88; C99 9.81 5.35 18.70; C100 8.89 7.55 17.95; C101 8.79 8.69 17.15; C102 7.53 9.50 17.16; N103 9.75 9.12 16.35; H104 9.71 4.49 18.02; H105 10.74 5.20 19.26; H106 8.97 5.35 19.39; H107 8.05 7.34 18.59; H108 6.83 9.13 17.90; H109 7.75 10.55 17.35; H110 7.07 9.43 16.17; H111 9.59 9.89 15.72", "saddle 2": "O68 11.76 6.41 13.59; O70 9.82 5.43 14.89; Si75 13.43 8.63 14.53; Si79 11.18 6.36 15.15; O80 12.65 7.93 15.72; O94 12.04 5.41 16.15; H96 11.74 9.21 16.32; O97 10.29 7.60 15.95; C98 9.78 7.62 17.15; C99 9.40 6.35 17.84; C100 9.58 8.83 17.78; C101 10.16 10.05 17.37; C102 9.56 11.34 17.81; N103 11.25 10.09 16.65; H104 8.47 5.96 17.42; H105 10.17 5.59 17.69; H106 9.25 6.52 18.90; H107 8.93 8.85 18.64; H108 9.25 11.29 18.85; H109 10.23 12.18 17.68; H110 8.65 11.52 17.22; H111 11.61 10.97 16.34", "the path's end": "O68 11.65 6.00 13.34; O70 9.62 4.72 14.53; Si75 13.36 8.74 14.66; Si79 11.12 5.25 14.69; O80 12.90 8.47 16.17; O94 12.08 4.01 15.11; H96 12.26 7.75 16.24; O97 11.10 6.40 15.87; C98 10.64 6.36 17.16; C99 10.80 5.06 17.87; C100 10.16 7.48 17.72; C101 9.91 8.75 17.02; C102 10.32 9.99 17.74; N103 9.35 8.73 15.87; H104 10.20 4.29 17.37; H105 11.84 4.72 17.83; H106 10.47 5.14 18.90; H107 9.96 7.46 18.78; H108 11.40 10.00 17.86; H109 10.01 10.89 17.20; H110 9.88 10.01 18.74; H111 9.23 9.66 15.47"}, "notes_on_the_results": {"doubts": ["The path's start lies 1.60 eV above the adsorbed complex. No path up to it was converged, so a higher saddle may lie there.", "In the adsorbed complex, from which the barrier counts, the gas is bonded to Si71 and not to the reacting site. In r²SCAN+rVV10 1.60 eV of that value is its move from there to the path's start."]}, "run_times": ["search for a molecule's low forms with the learned potential OrbMol-v2 (16 atoms): 68 s on 8 vCPUs (Intel Xeon).", "search for the step's paths with the learned potential PET-MAD and D3(BJ) (111 atoms): 4,332 s on 16 vCPUs (AMD EPYC).", "r²SCAN+rVV10 relaxation, with the learned potential PET-MAD choosing the steps, 10 runs (95 to 111 atoms): 39 to 473 s each on 16 vCPUs (AMD EPYC, AMD EPYC 9755, Intel Xeon).", "r²SCAN+rVV10 single point, with a search for lower electronic states, 16 runs (95 to 111 atoms): 60 to 172 s each on 16 vCPUs (AMD EPYC, AMD EPYC 9755, Intel Xeon).", "r²SCAN+rVV10 relaxation of a molecule in the DFT code, with the learned potential PET-MAD choosing the steps (16 atoms): 58 s on 8 vCPUs (AMD EPYC).", "r²SCAN+rVV10 single point of a molecule in the DFT code, with a search for lower electronic states, 2 runs (16 atoms): 53 to 67 s each on 8 vCPUs (AMD EPYC).", "r²SCAN+rVV10 search for saddles and their ends in the DFT code, with the learned potential PET-MAD choosing the steps (111 atoms): 2,180 s on 16 vCPUs (AMD EPYC).", "rev-vdW-DF2 single point of a molecule in the DFT code, with a search for lower electronic states, 2 runs (16 atoms): 33 to 46 s each on 8 vCPUs (AMD EPYC).", "RPBE single point of a molecule in the DFT code, with a search for lower electronic states, 2 runs (16 atoms): 18 to 22 s each on 8 vCPUs (AMD EPYC, Intel Xeon).", "HSE06-D3(BJ) single point of a molecule in the DFT code, with a search for lower electronic states (16 atoms): 154 s on 8 vCPUs (Intel Xeon).", "ωB97M-V single point of a molecule in the DFT code, with a search for lower electronic states (16 atoms): 369 s on 8 vCPUs (Intel Xeon).", "rev-vdW-DF2 single point, with a search for lower electronic states, 3 runs (95 to 111 atoms): 44 to 85 s each on 16 vCPUs (AMD EPYC, AMD EPYC 9755).", "RPBE single point, with a search for lower electronic states, 3 runs (95 to 111 atoms): 34 to 70 s each on 16 vCPUs (AMD EPYC, AMD EPYC 9755).", "HSE06-D3(BJ) single point, with a search for lower electronic states, 2 runs (95 atoms): 11 to 17 s each on one H200.", "ωB97M-V single point, with a search for lower electronic states, 2 runs (95 atoms): 21 to 24 s each on one H200.", "rev-vdW-DF2 single points on 4 structures in the DFT code, with a search for lower electronic states (111 atoms): 249 s on 16 vCPUs (Intel Xeon).", "RPBE single points on 4 structures in the DFT code, with a search for lower electronic states (111 atoms): 189 s on 16 vCPUs (Intel Xeon).", "HSE06-D3(BJ) single points on 4 structures in the DFT code, with a search for lower electronic states (111 atoms): 52 s on one H100.", "ωB97M-V single points on 4 structures in the DFT code, with a search for lower electronic states (111 atoms): 127 s on one H100.", "r²SCAN+rVV10 force constants by finite differences in the DFT code, 5 runs (95 to 111 atoms): 562 to 1,218 s each on 16 vCPUs (AMD EPYC 9755, Intel Xeon).", "r²SCAN+rVV10 force constants by finite differences in the DFT code (16 atoms): 285 s on 8 vCPUs (AMD EPYC).", "search for low forms with the learned potential PET-MAD and D3(BJ), 5 runs (95 to 111 atoms): 2,579 to 6,068 s each on 16 vCPUs (AMD EPYC, Intel Xeon).", "HSE06-D3(BJ) single point, with a search for lower electronic states (111 atoms): 15 s on one H100.", "ωB97M-V single point, with a search for lower electronic states (111 atoms): 35 s on one H100.", "r²SCAN+rVV10 relaxation of a molecule in the DFT code, with the learned potential OrbMol-v2 choosing the steps (16 atoms): 30 s on 16 vCPUs (AMD EPYC).", "HSE06-D3(BJ) single point of a molecule in the DFT code, with a search for lower electronic states (16 atoms): 19 s on one H200.", "ωB97M-V single point of a molecule in the DFT code, with a search for lower electronic states (16 atoms): 20 s on one H200."]}